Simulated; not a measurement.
{"title": "Be dissolved in Cu", "series": ["Be in elemental metals, on the host's site", "Guests in Cu, on the host's site"], "method": "Plane-wave PAW DFT in our DFT code, in a neutral periodic cell of the ideal crystal, of fixed size, at 0 K, with no zero-point energy or spin–orbit coupling. The learned potential PET-MAD-S 1.6 proposed starting structures, and gives none of the values. r²SCAN relaxed them with quicker settings: a 2×2×2 k-mesh, a smearing of 0.2 eV, coarser grids, larger cores for a host's late metals, and plane waves that fade out around 390 eV. r²SCAN's energies are single points at those structures, on a 6×6×6 mesh (interpolated from a coarser one) with that cutoff at 450 eV and a search for lower electronic and magnetic states, and are extrapolated from a smearing of 0.1 eV to none. PBEsol, RPBE and optB86b-vdW gave single points on the coarse mesh, with spin only where r²SCAN has moments and with those structures stretched to each one's own lattice, and take r²SCAN's correction for the mesh.", "definitions": "A solution energy is that of putting one guest atom in the crystal, and is positive where that costs energy. The guest comes from hexagonal close-packed Be. A removed host atom joins the host. A relaxation volume is by how much the defect would swell a free crystal, from the cell's pressure. The strain energy is roughly what that swelling would take off the solution energy, and hasn't been taken off. A route's highest saddle includes the making of any vacancy, and so is its activation energy in equilibrium, along its easiest direction. Routes and sites that aren't listed aren't compared, and may be lower.", "known_errors": "These solution energies haven't been checked against measurements. In metals, solutes' activation energies by vacancies were on average 6% off the measured ones, and their differences 74%. That misses our mark for the differences. In tests, a final mesh 1.6 times as dense moved 9 solution energies by 0.03 eV on average (0.9% of their size, and 0.06 eV at most). Cells of twice the size moved 15 solution energies by 0.05 eV on average (1.4% of their size, and 0.19 eV at most). VASP in our DFT code's place moved 9 solution energies by 0.01 eV on average (0.3% of their size, and 0.03 eV at most).", "host": {"name": "Cu", "structure": "face-centred cubic", "space_group": "Fm-3m (225)", "r²SCAN lattice constants, Å": [3.576, 3.576, 3.576], "r²SCAN bulk modulus, GPa": 162, "supercell": "108 sites, at least 10.73 Å from their images"}, "sites": {"on the Cu site": {"solution energy, eV": {"r²SCAN": 0.04, "PBEsol": 0.01, "RPBE": 0.12, "optB86b-vdW": 0.08}, "agreement": "r²SCAN, PBEsol, RPBE and optB86b-vdW put it from 0.01 to 0.12 eV.", "in r²SCAN": {"guest's nearest atoms' distances, Å": {"Cu": [2.49, 2.49, 2.49, 2.49, 2.49, 2.49, 2.49, 2.49, 2.49, 2.49, 2.49, 2.49]}, "guest's Bader charge, e": 1.27, "guest's Bader volume, Å³": 3.8, "guest's moment, μB": 0.0, "relaxation volume, Å³": -2.8, "those distances in the perfect crystal, Å": {"Cu": [2.53, 2.53, 2.53, 2.53, 2.53, 2.53, 2.53, 2.53, 2.53, 2.53, 2.53, 2.53]}, "guest's distance from the site, Å": 0.0, "largest move of a host atom, Å": 0.04, "strain energy of the fixed cell, eV": 0.0, "atoms around the guest (x y z from it, Å)": "Cu 0.00 1.76 -1.76; Cu 0.00 1.76 1.76; Cu 1.76 1.76 0.00; Cu 1.76 0.00 1.76; Cu -1.76 1.76 0.00; Cu 1.76 0.00 -1.76; Cu 1.76 -1.76 0.00; Cu 0.00 -1.76 -1.76; Cu -1.76 0.00 -1.76; Cu -1.76 -1.76 0.00; Cu 0.00 -1.76 1.76; Cu -1.76 0.00 1.76"}}}, "compared": {"each route's highest saddle over the guest on its lowest site, eV": {"by vacancies": {"r²SCAN": 1.79, "PBEsol": 1.87, "RPBE": 1.5, "optB86b-vdW": 1.68}}}, "run_times": ["r²SCAN relaxation of the perfect supercell, in our DFT code (108 atoms): 44 s on 16 vCPUs (AMD EPYC).", "r²SCAN single points at the full cutoff, on the fine mesh with a search for lower electronic states, and on the coarse mesh, in our DFT code (108 atoms): 1,082 s on 16 vCPUs (AMD EPYC).", "single points in PBEsol, RPBE, optB86b-vdW, in our DFT code (108 atoms): 160 s on 8 vCPUs (AMD EPYC).", "relaxations of a reference crystal or molecule in each functional, in our DFT code, 4 runs (1 to 2 atoms): 7 to 18 s each on 8 vCPUs (AMD EPYC, Intel Xeon).", "a search for single sites' forms with the learned potential PET-MAD-S 1.6, which only proposes structures (108 atoms): 99 s on 4 vCPUs (AMD EPYC).", "r²SCAN relaxations of one site, in our DFT code (108 atoms): 70 s on 8 vCPUs (AMD EPYC).", "r²SCAN single points at the full cutoff, on the fine mesh with a search for lower electronic states, and on the coarse mesh, in our DFT code (108 atoms): 45 s on one H100.", "single points in PBEsol, RPBE, optB86b-vdW, in our DFT code (108 atoms): 15 s on one H100."]}